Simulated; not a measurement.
{"formula": "CuCrS2", "space_group": "R3m", "property": "spontaneous polarisation and its reversal", "method": {"name": "r²SCAN, by the Berry phase along a path from a relaxed non-polar structure, at 0 K", "program": "The DFT code, with our own scripts for that structure, the path, the branch and the barrier", "known_error": "In our tests on 22 ferroelectric phases, the polarisation at 0 K was typically 28% from the one measured at finite temperature and usually too high, by half or more in all five with barriers under 5 meV per atom. At worst it was 6.6 times the measured one in SrBi₂Ta₂O₉ and 3.5 times in Sn₂P₂S₆, or 1.9 and 2.3 times other published values, which we took up only after seeing those misses. No measurement tests the barrier or the field."}, "notes": ["The polarisation by this route is the change from the reference, a non-polar structure halfway to the reversed crystal, on the one branch that the Berry phase follows over 10 points of a path from there to the crystal, which are interpolated and not relaxed. It is the charge that this route carries, and one that moves other atoms, or turns whole molecules, can give another size or the opposite sign.", "The reference was relaxed with its symmetry held, and is given with its own axes, origin and order of sites.", "The remaining notes are on the crystal's structure and ground state.", "r²SCAN can choose the wrong magnetic order, or give one to a crystal that really has none."], "caution": "Some of these results are doubtful; see the notes after them.", "values": {"spontaneous_polarisation_μC_per_cm2": null, "switching_barrier_upper_bound_meV_per_atom": 160, "polar_well_depth_upper_bound_meV_per_atom": 35.4, "ideal_switching_field_upper_bound_MV_per_cm": null, "polarisation_by_this_route_μC_per_cm2": 23.2, "its_components_along_the_axes_μC_per_cm2": {"c": 23.2}, "quanta_between_branches_μC_per_cm2": {"c": 450}, "shifts_along_the_polarisation_Å": {"Cu": 0.48, "Cr": 0.11, "S1": -0.2, "S2": 0.2}, "reference_band_gap_eV": 1.23, "reference_energy_above_the_crystal_meV_per_atom": 35.4, "reference_structure": {"space_group": "R-3m", "cell": {"a": 3.54, "c": 20.388}, "sites": [["Cu", "3a", 0, 0, 0], ["Cr", "3b", 0, 0, 0.5], ["S", "6c", 0, 0, 0.1043]]}}, "structure": {"cell": {"a": 3.513, "c": 18.343}, "sites": [["Cu", "3a", 0, 0, 0], ["Cr", "3a", 0, 0, 0.1466], ["S", "3a", 0, 0, 0.4007], ["S", "3a", 0, 0, 0.8807]], "relaxed_in": "r²SCAN", "starting_structure": "a measured one from the Crystallography Open Database"}, "ground_state": {"method": "r²SCAN", "program": "dft", "energy_above_hull_meV_per_atom": 10, "magnetic_order": "antiferromagnetic"}, "notes_on_the_results": {"notes": ["The polarisation is given as this route's and not as the crystal's, since the route carries so little charge for its barrier that a field is unlikely to drive it.", "The shifts of the crystal's sites run from the reference to the crystal, and are measured from the mean of the S atoms. The largest shift in any direction is 1.12 Å, of Cu.", "The path has a hump, 46% of the way from the crystal to the reference. It may be far smaller or absent on a better path, and another route could be easier. Without the hump, the barrier would be the reference's own height.", "No switching field is given, since that needs a clear barrier, and a polarisation that is sizeable and grows steadily all along the path.", "The path has a gap at every point that was calculated.", "The remaining notes are on the crystal's structure and ground state.", "Learned potentials relaxed some other structures of this formula and put them higher, and DFT didn't calculate them, so one may still be lower.", "Without a U, the gap in r²SCAN of a compound with moments on an open d shell can be several times too narrow."]}, "run_times": {"this_property": ["r²SCAN relaxation, 3 runs (8 atoms, spin-polarised): from 28 s (288 k-points, 3 steps) to 69 s (128 k-points, 16 steps) on 16 vCPUs, summing to 2.1 min.", "r²SCAN single point with band energies, 3 runs (8 atoms, 288 k-points, spin-polarised): from 15 s (bands at 113 k-points) to 20 s (bands at 52 k-points) on 16 vCPUs (AMD EPYC), summing to 51 s.", "r²SCAN single point with Berry-phase polarisation, 11 runs (8 atoms, 7×7×7 k-mesh, spin-polarised): 31 to 78 s each on 16 vCPUs, summing to 10 min.", "r²SCAN single point with Berry-phase polarisation (8 atoms, 7×7×7 k-mesh, spin-polarised): 45 s on 4 vCPUs (AMD EPYC).", "Together these used 3.5 vCPU-hours."]}}